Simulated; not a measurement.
{"formula": "WTe2", "space_group": "P-6m2", "property": "spin–orbit splittings at the band edges", "method": {"name": "r²SCAN with spin–orbit coupling", "program": "dft", "known_error": "In our tests on 11 semiconductors with no atom heavier than tellurium, r²SCAN's split-off energies were typically 5% under the measured ones (in Carrier and Wei, arXiv:cond-mat/0403409), while its gaps are usually too narrow, and its spin splittings have had only one test against measurement (Sakano et al., arXiv:1205.3005)."}, "notes": ["The bands, and so the gap, were made self-consistent with spin–orbit coupling, with no atom moved.", "Coordinates of k are in the reciprocal axes of the conventional cell.", "The remaining notes are on the crystal's structure and ground state.", "Without spin–orbit coupling, a narrow gap in r²SCAN+rVV10 of a compound of Sb, Te, Hg or Tl can be too wide as well as too narrow.", "With spin–orbit coupling a gap in r²SCAN+rVV10 is usually too narrow, so it needn't be nearer the real one than the gap without."], "caution": "The crystal's structure or ground state is in some doubt; see the notes after the results.", "values": {"r²SCAN_gap_without_the_coupling_eV": 1.15, "r²SCAN_gap_with_the_coupling_eV": 0.78, "valence_top_at": "H", "conduction_bottom_at": "near k = (0.2, 0.19, 0)", "valence_spin_splitting_meV": 530, "conduction_spin_splitting_meV": 190}, "measured": ["Measured on Te2W (6-layer polytype, Pmn21): band gap 0.03 eV (film, doped, 2 layers, 10 K, ARPES).", "Measured on WTe2 (1T'): band gap 0.06 eV (monolayer, film, epitaxial, approximate, spin-orbit gap, STS and ARPES).", "Measured on WTe2 (1T', 6-layer polytype): band gap 0.06 eV (quantum spin Hall monolayer on bilayer graphene/6H-SiC, scanning tunneling spectroscopy)."], "structure": {"cell": {"a": 3.535, "c": 7.843}, "sites": [["W", "1a", 0, 0, 0], ["Te", "2h", "1/3", "2/3", 0.2296]], "relaxed_in": "r²SCAN+rVV10", "starting_structure": "a calculated one from the Alexandria database"}, "ground_state": {"method": "r²SCAN+rVV10", "program": "dft", "energy_above_hull_meV_per_atom": 65, "magnetic_order": "none"}, "notes_on_the_results": {"notes": ["Without the coupling, neither edge is a threefold level that lies clear of the other bands, so no split-off energy is given.", "Spins at the valence edge: the band's two branches lie 530 meV apart, with their spins along [0 0 1]. The edge is a valley away from the k-points at which time reversal makes them meet, so it has no linear coefficient.", "Spins at the conduction edge: the band's two branches lie 193 meV apart, with their spins along [0 0 1]. The edge is a valley away from the k-points at which time reversal makes them meet, so it has no linear coefficient.", "The remaining notes are on the crystal's structure and ground state.", "The crystal lies 65 meV per atom above another structure of this formula, one from the Materials Project in space group Pmn2_1."]}, "run_times": {"this_property": ["r²SCAN single point, 2 runs (3 atoms): 5 s (147 k-points) and 7 s (605 k-points) on 4 vCPUs (AMD EPYC).", "r²SCAN single point with band energies, 2 runs (3 atoms, 147 k-points): 5 s (bands at 6 k-points) and 7 s (bands at 78 k-points) on 4 vCPUs (AMD EPYC).", "r²SCAN+SOC single point with band energies (3 atoms, 147 k-points, with a search for the band edges over many further k-points): 15 s on 4 vCPUs (AMD EPYC).", "Together these used 2.6 vCPU-minutes."]}}